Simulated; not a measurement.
{"formula": "Pd3Au2Zn", "space_group": "Cmmm", "property": "electric field gradients and quadrupole couplings", "method": {"name": "r²SCAN", "program": "our DFT code", "known_error": "These runs use's own PAW data, which differ from the ground state's."}, "notes": ["The gradients are for atoms at rest. Vzz is the tensor's principal value of largest size. A coupling is the size of eQVzz/h, for the isotope's tabulated quadrupole moment Q (Stone, IAEA, INDC(NDS)-0833, 2021). A site's number counts its element's sites in the structure's order.", "Spin–orbit coupling is left out, which can move the gradients at and beside Au. In our tests it moved some heavy elements' by next to nothing, and Bi's in Bi₂Se₃ by over half."], "caution": "Some of these results are doubtful; see the notes after them.", "structure": {"cell": {"a": 4.274, "b": 12.841, "c": 6.795}, "sites": [["Pd", "4k", 0, 0, 0.2582], ["Pd", "8n", 0, 0.3267, 0.2743], ["Au", "2b", 0.5, 0, 0], ["Au", "2c", 0.5, 0, 0.5], ["Au", "4i", 0, 0.1672, 0], ["Zn", "4j", 0, 0.1608, 0.5]], "relaxed_in": "r²SCAN", "starting_structure": "a calculated one from the Alexandria database"}, "values": {"sites": {"Pd1": {"Vzz_1e21_V_per_m2": 2.19, "asymmetry": 0.88, "isotope": "105Pd", "quadrupole_coupling_size_MHz": 35.0, "highest_NQR_line_MHz": 9.44}, "Pd2": {"Vzz_1e21_V_per_m2": -2.1, "asymmetry": 0.62, "isotope": "105Pd", "quadrupole_coupling_size_MHz": 33.5, "highest_NQR_line_MHz": 9.42}, "Au1": {"Vzz_1e21_V_per_m2": -4.91, "asymmetry": 0.15, "Vzz_axis": "along a", "isotope": "197Au", "quadrupole_coupling_size_MHz": 65.0, "highest_NQR_line_MHz": 32.6}, "Au2": {"Vzz_1e21_V_per_m2": 1.53, "asymmetry": 0.34, "Vzz_axis": "along c", "isotope": "197Au", "quadrupole_coupling_size_MHz": 20.3, "highest_NQR_line_MHz": 10.3}, "Au3": {"Vzz_1e21_V_per_m2": -1.99, "asymmetry": 0.41, "Vzz_axis": "along b", "isotope": "197Au", "quadrupole_coupling_size_MHz": 26.4, "highest_NQR_line_MHz": 13.5}, "Zn": {"Vzz_1e21_V_per_m2": -0.14, "asymmetry": 0.95, "isotope": "67Zn", "quadrupole_coupling_size_MHz": 0.406, "highest_NQR_line_MHz": 0.108}}}, "ground_state": {"method": "r²SCAN", "program": "our DFT code", "energy_above_hull_meV_per_atom": 10, "magnetic_order": "none"}, "notes_on_the_results": {"notes": ["At Au2, a coarser mesh of k-points changes the gradient by 7%.", "By Löwdin's projections in our DFT code, Au1's d orbitals hold 9.77 electrons, and dxy + dx²−y² − (dxz + dyz)/2 − dz² is +0.02, with z along the axis of Vzz; Au2's d orbitals hold 9.73 electrons, and dxy + dx²−y² − (dxz + dyz)/2 − dz² is −0.02, with z along the axis of Vzz; Au3's d orbitals hold 9.76 electrons, and dxy + dx²−y² − (dxz + dyz)/2 − dz² is 0.00, with z along the axis of Vzz. These counts move charge from anions to cations, so they compare only between sites with like neighbours, and to about 0.03 electron. A positive imbalance makes Vzz more positive, but uneven p orbitals, which aren't counted, often outweigh it.", "The gradient at Pd1 and Pd2 is what is left of large parts that cancel. In our repeats of gradients over 0.3 × 10²¹ V/m² that passed our other checks, our DFT code's and VASP's sizes differed by over a quarter at 3 of 36 sites of Pd.", "The gradient at Au1, Au2 and Au3 is less sure than the known error says. Those of linear gold(I) were 11 to 38% too small, and those of square-planar gold(III) up to 1.9 mm/s off, most of all where the measured one is near zero.", "At Pd1, Pd2 and Zn, a coarser mesh of k-points may change the gradient by up to a quarter, or by 0.04 × 10²¹ V/m² where it is small.", "Where the asymmetry is near 1, Vzz's sign and axis say little."]}, "run_times": {"this_property": ["Our DFT code, r²SCAN single point with electric field gradients (12 atoms, 1,050 k-points): 65 s on 4 vCPUs (Intel Xeon).", "Our DFT code, r²SCAN single point with electric field gradients on a coarser k-mesh as a check (12 atoms, 480 k-points): 68 s on 4 vCPUs (Intel Xeon).", "Our DFT code, r²SCAN single point (12 atoms, 480 k-points): 87 s on 4 vCPUs (Intel Xeon).", "Together these used 15 vCPU-minutes."]}}